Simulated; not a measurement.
{"fragment": "CH3CH2CH3", "formula": "C3H8", "face": "Mo(110)", "about": "Part of a network of reactions for the thermal atomic layer deposition of Mo on itself. The slab was cut from the crystal at rev-vdW-DF2's lattice (a = 3.149 Å), and is 6.7 Å thick, with its lowest 50% of atoms held. In rev-vdW-DF2's tests of this slab with Cl, CO and an adatom, a finer k-mesh than the energies' moved an energy of adsorption by up to 0.03 eV (1.5%), a wider cell (where the site was the same) by 0.02 eV (0.8%), and more held layers by 0.02 eV (0.9%), where the percentages are of those energies' mean size. ", "method": "Plane-wave PAW DFT. rev-vdW-DF2 made the structures and vibrations, from starts that learned potentials proposed, and r²SCAN+rVV10, optB88-vdW and RPBE are single points on those structures. optB88-vdW is close kin to rev-vdW-DF2, so their agreement shows little, and RPBE has no dispersion, so it binds large fragments too weakly. A star marks what is adsorbed. Each fragment is alone in its cell on a clean face, where a film that grows is crowded and rough. Energies are electronic, with no zero-point energy unless they say so. The slab is Mo64, with its lowest 32 atoms held, in a cell of 1.12 nm² by 25 Å, with a dipole correction. Its k-mesh is 2×2 shifted for structures and 3×3 for energies, which are extrapolated from a Gaussian smearing of 0.2 eV. Each energy had a search for lower electronic states. rev-vdW-DF2's also tested for a magnet, and the other methods have spin only where it found one. Free molecules and solids were relaxed in rev-vdW-DF2 too, in cells and meshes of their own, and each method has one cutoff for them and the slab. Atoms count as bonded within 1.22 times the sum of their covalent radii plus 0.1 Å, and hollows of different stacking aren't told apart. Wavenumbers are with the slab held still, so by the reduced mass the stretch of a bond to one of its atoms is too low, by up to about half where that atom is much the lighter.", "search": "The learned potential PET-MAD relaxed 48 starts, which were made by docking it at random sites. It then tried 32 changes to the lowest. Another learned potential relaxed 96 more starts. DFT relaxed 5 of the proposed structures.", "known_errors": ["Against 9 binding energies of H, O and small molecules on Ru, Rh and Ir, derived from measurements, the mean absolute error was 0.33 eV (29% of the mean size) in rev-vdW-DF2, 0.49 (43%) in r²SCAN+rVV10, 0.33 (29%) in optB88-vdW and 0.29 (25%) in RPBE. In rev-vdW-DF2, all of them were too strong. RPBE's error is mostly that of NH₃ and two alkanes, which it binds too weakly or not at all. In rev-vdW-DF2, 7 differences between them of over 0.2 eV (0.61 on average) were 25% off, and 100% had the right sign. So rev-vdW-DF2 missed our pass mark (0.2 eV and 25%, with differences under 50% off and 85% right in sign). Trends between faces are barely tested. No measured case had a halogen, a precursor or a large ligand, or was on Mo or a compound.", "A random 75 early fragments were searched again, about three times as hard and from another seed. In rev-vdW-DF2 that found a state over 0.1 eV lower (3% of a mean formation energy) in 6 of them, by at most 0.8 eV. The larger ones among them had had about 50 to 65 starts on PET-MAD, where later ones have 112."], "adsorption_energy_eV": {"reaction": "CH3CH2CH3(g) → CH3CH2CH3*", "rev-vdW-DF2": -0.37, "r²SCAN+rVV10": -0.46, "optB88-vdW": -0.44, "RPBE": 0.26, "range": "0.72 eV, 188% of their mean size (0.09 eV without RPBE)", "signs": "differ, but only by RPBE's"}, "formation_energy_eV": {"reaction": "3 CH4(g) → CH3CH2CH3* + 2 H2(g)", "rev-vdW-DF2": 0.96, "r²SCAN+rVV10": 1.05, "optB88-vdW": 0.9, "RPBE": 1.87, "range": "0.97 eV, 81% of their mean size (0.15 eV without RPBE)", "signs": "agree"}, "desorption": {"about": "Whole, by detailed balance with an ideal gas, assuming that every collision sticks with no barrier, on 15 sites a nm². It may react sooner. The adsorbate's atoms vibrate harmonically on a rigid slab, with imaginary modes and those under 50 cm⁻¹ raised to that, which understates the entropy of what is loosely bound.", "°C": [200, 300, 400], "rev-vdW-DF2_zero_point_change_on_adsorbing_eV": -0.03, "free_energy_of_adsorption_at_10_Pa_eV": {"rev-vdW-DF2": [0.69, 0.91, 1.12], "r²SCAN+rVV10": [0.6, 0.82, 1.03], "optB88-vdW": [0.63, 0.84, 1.06]}, "log10_rate_constant_per_s": {"rev-vdW-DF2": [11.4, 12.0, 12.4], "r²SCAN+rVV10": [10.5, 11.2, 11.7], "optB88-vdW": [10.8, 11.5, 11.9], "range": [0.9, 0.8, 0.7]}, "unbound_at_this_structure_or_too_weakly_bound_for_a_rate_in": ["RPBE"]}, "in_rev-vdW-DF2": {"bonded": "no bond to the slab", "bonds_to_the_slab_Å": "none, and the nearest contact is 2.35 Å", "own_bonds_Å": {"C1–C5": 1.52, "C5–C8": 1.52}, "bader_charge_e": -0.06, "bader_charges_e": {"C1": 0.02, "C5": 0.06, "C8": 0.02}, "work_function_eV": {"clean": 4.84, "with_it": 4.39}, "largest_move_of_a_slab_atom_Å": 0.02, "wavenumbers_cm-1": "23 51 56 70 91 141 240 288 365 682 854 861 896 1040 1131 1140 1210 1303 1340 1356 1382 1407 1427 1428 1441 2670 2842 2846 2944 2959 2966 3002 3002", "poses_and_their_eV_above_it_on_the_structures_mesh": [["no bond to the slab", 0.0], ["H to 1 Mo", 0.02], ["no bond to the slab", 0.06]], "structure_Å": "C1 0.00 0.00 3.49; H2 0.68 -0.44 2.73; H3 0.43 -0.25 4.48; H4 0.03 1.09 3.38; C5 -1.41 -0.56 3.35; H6 -1.83 -0.24 2.36; H7 -2.09 -0.08 4.08; C8 -1.48 -2.07 3.47; H9 -1.11 -2.41 4.46; H10 -0.83 -2.55 2.71; H11 -2.50 -2.45 3.34"}, "run_times": ["a search for a fragment's poses with the learned potential PET-MAD (75 atoms): 114 s on 16 vCPUs (AMD EPYC).", "relaxations with a learned potential, and not DFT (75 atoms): 15 s on one shared H100.", "rev-vdW-DF2 relaxation of a slab, 6 runs (64 to 75 atoms): 29 to 221 s each on 16 vCPUs (AMD EPYC).", "rev-vdW-DF2 single point on a slab, with a search for lower electronic states, 3 runs (64 to 75 atoms): 20 to 281 s each on 16 vCPUs (AMD EPYC).", "r²SCAN+rVV10 single point on a slab, with a search for lower electronic states, 2 runs (64 to 75 atoms): 166 to 171 s each on 16 vCPUs (AMD EPYC).", "optB88-vdW single point on a slab, with a search for lower electronic states, 2 runs (64 to 75 atoms): 41 to 51 s each on 16 vCPUs (AMD EPYC).", "RPBE single point on a slab, with a search for lower electronic states, 2 runs (64 to 75 atoms): 45 to 50 s each on 16 vCPUs (AMD EPYC).", "rev-vdW-DF2 force constants of an adsorbate by finite differences in the DFT code, 2 runs (75 atoms): 445 to 629 s each on 16 vCPUs (AMD EPYC)."]}